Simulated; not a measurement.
{"formula": "BaRhIn4", "space_group": "Cmcm", "property": "optical response and colour of a metal", "method": {"name": "r²SCAN", "program": "dft", "known_error": "In our tests on 21 metals, its reflectance near 633 nm missed the measured one by 4 percentage points in the median, but by 19 to 28 in copper, TiN and AuAl₂, and in an earlier test by 38 in VN."}, "notes": ["The spectrum is that of independent particles, without local fields or spin–orbit coupling. The free electrons' damping isn't calculated, but taken as 0.1 eV. The transitions between bands are smeared by 0.1 eV, and their lifetimes, which would smooth peaks and dips, are left out.", "A reflectance is a flat surface's at normal incidence, and the colour is that of its mirror reflection in daylight. They and ε are means over polarisations. The film is free-standing and has that mean ε, and the sunlight is AM1.5G. The sphere is far smaller than the wavelength, and a value for a range is a mean over photon energy.", "The lowest plasmon is taken as the first energy at which ε₁ rises through zero with an ε₂ under 2, or under 5 if that zero is sharp. The strongest peak of energy loss can lie far higher. Over 8 eV ε₁ often grazes zero, so the plasmon can be many eV wide, and another zero could have counted. Its energy hasn't been tested against measurement."], "values": {"unscreened_plasma_energy_of_free_electrons_eV": 3.99, "least_unscreened_plasma_energy_over_polarisations_eV": 3.22, "polarisation_of_plasmon_and_onset": "along a", "lowest_plasmon_eV": 11.16, "interband_onset_eV": null, "reflectance_percent": {"450 nm": 57, "550 nm": 62, "633 nm": 66, "650 nm": 68}, "permittivity_at_633_nm": {"ε1": -11, "ε2": 16}, "interband_ε2": {"0.5 eV": 108, "0.75 eV": 61, "1 eV": 41, "1.25 eV": 30, "1.5 eV": 25, "2 eV": 15, "3 eV": 8.6, "5 eV": 5.2}, "plasmonic_quality_−ε1/ε2_at_633_nm": 0.67, "colour_CIELAB": {"L*": 83, "a*": 0, "b*": 5, "C*": 5}, "sunlight_absorbed_by_an_opaque_piece_percent": 32, "daylight_through_a_10_nm_film_percent": 28, "width_of_hyperbolic_range_eV": 0.0, "absorption_of_a_small_sphere_in_water_um2_per_um3": {"400 to 700 nm": 22, "700 to 1350 nm": 4.2}, "mean_interband_ε2_from_800_to_2500_nm": 49}, "structure": {"cell": {"a": 4.614, "b": 17.93, "c": 7.467}, "sites": [["Ba", "4c", 0, 0.3814, 0.25], ["Rh", "4c", 0, 0.7244, 0.25], ["In", "4a", 0, 0, 0], ["In", "4c", 0, 0.5772, 0.25], ["In", "8f", 0, 0.1918, 0.0526]], "relaxed_in": "r²SCAN", "starting_structure": "a calculated one from the Alexandria database"}, "ground_state": {"method": "r²SCAN", "program": "dft", "energy_above_hull_meV_per_atom": 50, "magnetic_order": "none"}, "notes_on_the_results": {"notes": ["The free electrons' plasma energy is 3.99 eV (5.0 along a, 3.2 along b and 3.6 along c). The plasmon is given for light polarised along a, where the crystal conducts best. With the transitions between bands, the lowest plasmon lies at 11.16 eV, where that polarisation's ε₁ rises through zero and ε₂, with the free electrons' part, is 0.59.", "For light polarised along a, the ε₂ of the transitions between bands is already over 1 at 0.3 eV, the lowest energy that is looked at, so no onset is given. A clear window, in which it stays under 1 just above the plasmon, is looked for only where the plasmon lies under 5 eV.", "At 633 nm, depending on the polarisation, it reflects 64% along a, 66% along b and 68% along c, a contrast of 4 points.", "The absorption of a small sphere of it in water has no strong, clear peak between 0.5 and 5 eV, but rises to 90 μm² per μm³ by 5 eV. The sphere's plasmon needs ε₁ near −3.5 and a small ε₂.", "The remaining notes are on the crystal's structure and ground state.", "Another structure of this formula, one built by analogy with a form of BaIrIn₄, in space group Pmma, lies 32 meV per atom below the crystal."]}, "run_times": {"this_property": ["r²SCAN single point with independent-particle optics (12 atoms, 200 k-points, 100-point k-mesh for the optics, 188 bands, k·p interpolation between the k-points): 3.2 min on 4 vCPUs (AMD EPYC)."]}}